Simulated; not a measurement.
{"formula": "Cu3Nb2O8", "space_group": "P-1", "property": "refractive index and optical absorption", "method": {"name": "r²SCAN by independent particles, moved to HSE06's gap, without excitons, local fields, phonons or spin–orbit coupling", "program": "dft", "known_error": "We have no test on magnets, and in our tests on 54 other crystals with direct gaps over 1.2 eV, it missed the refractive index measured below the gap by 3% on average."}, "notes": ["The onsets share the error of HSE06's gap. In our tests on nine magnetic oxides of copper, HSE06's gap was always wider than the measured one, by 1.4 eV on average.", "The remaining notes are on the crystal's structure and ground state.", "r²SCAN can choose the wrong magnetic order, or give one to a crystal that really has none."], "caution": "Some of these results are doubtful; see the notes after them.", "values": {"refractive_index_at_long_wavelengths": 2.18, "electronic_permittivity": 4.74, "refractive_index_at_589_nm": 2.25, "refractive_index_at_589_nm_by_polarisation": {"at 31° from c": 2.1, "at 57° from b": 2.3, "at 33° from b": 2.34}, "birefringence_at_long_wavelengths": 0.209, "birefringence_at_589_nm": 0.239, "abbe_number": 20, "onset_of_direct_absorption_at_1_per_μm_eV": 3.45, "onset_above_band_gap_eV": 0.19, "onset_of_direct_absorption_at_10_per_μm_eV": 3.78, "direct_absorption_at_589_nm_per_μm": 0, "efficiency_of_an_ideal_solar_cell_0.5_μm_thick_by_direct_absorption_percent": 1.5}, "structure": {"cell": {"a": 5.184, "b": 5.468, "c": 6.039, "alpha": 73.09, "beta": 82.62, "gamma": 66.15}, "sites": [["Cu", "1a", 0, 0, 0], ["Cu", "2i", 0.4617, 0.0691, 0.2392], ["Nb", "2i", 0.2203, 0.5419, 0.6535], ["O", "2i", 0.171, 0.3105, 0.4016], ["O", "2i", 0.2385, 0.2022, 0.8987], ["O", "2i", 0.2657, 0.7446, 0.8329], ["O", "2i", 0.3625, 0.738, 0.3693]], "relaxed_in": "r²SCAN", "starting_structure": "a calculated one from the Materials Project"}, "ground_state": {"method": "r²SCAN", "program": "dft", "energy_above_hull_meV_per_atom": 28, "magnetic_order": "antiferromagnetic"}, "notes_on_the_results": {"notes": ["Every transition is moved up by 2.21 eV, which makes the least direct gap 3.35 eV, as in HSE06. The band gap in HSE06 is 3.26 eV, and without phonons nothing is absorbed between the two.", "The transition across r²SCAN's least direct gap is forbidden or nearly so: its Kane energy 2|p|²/m is under 0.01 eV. No transition at that point up to 3.0 eV higher has a mean Kane energy of 1 eV.", "Some polarisation reaches 1 per μm at 3.38 eV, and at 3.54 eV all of them do, a spread of 0.16 eV.", "Up to 10 eV, the mean ε₂, smoothed, has peaks of 2.0 at 4.0 eV, 1.9 at 5.2 eV and 6.3 at 6.5 eV.", "The shift exceeds the gap that it corrects, so the strength of the absorption near the edge is uncertain. Where that absorption is strong, the index is uncertain too, even at long wavelengths. In a magnet one shift for all transitions is crude, and those within an ion's own shell, which colour many such crystals, are missing.", "The remaining notes are on the crystal's structure and ground state.", "Without a U, the gap in r²SCAN of a compound with moments on an open d shell can be several times too narrow."]}, "run_times": {"this_property": ["HSE06 single point with band energies (26 atoms, 32 k-points, bands at 6 k-points, spin-polarised): 12 min on 16 vCPUs (AMD EPYC).", "r²SCAN single point with independent-particle optics, 2 runs (26 atoms, 144 k-points, spin-polarised): 2.4 min (1 k-point for the optics, 53 empty bands) and 21 min (89 empty bands) on 16 vCPUs (AMD EPYC).", "Together these used 9.4 vCPU-hours."]}}